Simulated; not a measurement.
{"formula": "GaNb4S8", "space_group": "R3m", "property": "relaxed structure and ground state", "method": {"name": "LAK", "program": "VASP 6.6.1", "in_general": "The crystal is relaxed with density functional theory in VASP, a plane-wave PAW code, using LAK, a meta-GGA functional, with spin. DFT starts from a learned potential's guess (PET-MAD or PET-OMat) where that lies near the starting structure, and from the starting structure too where the guess goes far. A few collinear magnetic orders are tried wherever a moment survives, and the relaxation keeps the starting symmetry unless such an order lowers it. All this is at 0 K, for perfectly ordered crystals, without zero-point energy, spin–orbit coupling, a Hubbard U or long-range dispersion forces. VASP gives the energies, forces and stresses, and our own optimiser moves the atoms and the cell, with the stress corrected for the finite cutoff."}, "caution": "Some of these results are doubtful; see the notes after them.", "structure": {"cell": {"a": 7.164, "c": 17.858}, "sites": [["Ga", "3a", 0, 0, 0], ["Nb", "3a", 0, 0, 0.3853], ["Nb", "9b", 0.1973, 0.8027, 0.1988], ["S", "3a", 0, 0, 0.1296], ["S", "3a", 0, 0, 0.6297], ["S", "9b", 0.1716, 0.8284, 0.4516], ["S", "9b", 0.1745, 0.8255, 0.9512]], "relaxed_in": "LAK", "starting_structure": "a measured one from the Crystallography Open Database", "before_relaxation": {"space_group": "F-43m", "cell": {"a": 9.985}, "sites": [["Ga", "4a", 0, 0, 0], ["Nb", "16e", 0.3946, 0.3946, 0.3946], ["S", "16e", 0.1329, 0.1329, 0.1329], ["S", "16e", 0.6328, 0.6328, 0.6328]]}}, "values": {"volume_Å3_per_atom": 20.35, "density_g_per_cm3": 4.38, "formation_energy_eV_per_atom": -1.232, "band_gap_eV": 0.42, "least_direct_gap_eV": 0.61, "magnetic_order": "ferromagnetic", "net_spin_moment_μB_per_formula_unit": 1.0, "largest_atomic_spin_moment_μB": 0.73}, "measured": ["Measured at 293 K, in space group F-43m: a = 9.985 Å (Pocha et al., Journal of the American Chemical Society, 2005; COD 4100183). The relaxed volume is 6.3% larger. The relaxed crystal is less symmetric than the measured one: its cell's shape differs by strains of up to 1.2%, and its atoms are displaced by up to 0.09 Å."], "notes_on_the_results": {"notes": ["Relaxed GaNb₄S₈: space group R3m, 13 atoms in the primitive cell, 20.35 Å³ per atom, 4.38 g/cm³", "The crystal began in space group F-43m with 13 atoms in the primitive cell, and lost some of that symmetry.", "Neighbours: Ga has 4 S (1 at 2.31 and 3 at 2.33 Å) [GaS₄ tetrahedron]. Nb1 has 6 S (3 at 2.44 and 3 at 2.67 Å) and 3 Nb at 3.12 Å [NbS₆ octahedron, angles 80 to 98°]. Nb2 has 6 S (3 at 2.42 to 2.43 and 3 at 2.72 to 2.74 Å) and 3 Nb (2 at 2.92 and 1 at 3.12 Å) [NbS₆ octahedron, uneven bonds, angles 77 to 104°]. S1 and S4 have 1 Ga at 2.31 to 2.33 Å and 3 Nb at 2.67 to 2.74 Å. S2 and S3 have 3 Nb at 2.42 to 2.44 Å.", "Formation energy: −1.232 eV per atom, from α-Ga (space group Cmce), bcc Nb (space group Im-3m) and orthorhombic S₈ (space group Fddd).", "Magnetism: ferromagnetic, with a net moment of 1.00 μB per formula unit (μ₀M = 0.044 T). The moments within atomic spheres, whose radii are about 0.4 of each atom's shortest bond and so grow with it, are Nb2 −0.03, Nb1 0.73 μB.", "This is the lowest state found from seven collinear starts. On the structure relaxed from parallel spins, rougher runs with fewer k-points give the states these energies in meV per magnetic atom, by the share of Nb–Nb pairs that are opposed: half at 3.01 Å, half at 4.18 Å and half at 6.25 Å, −108; 2/3 at 3.01 Å, 2/3 at 4.18 Å and 1/3 at 6.25 Å, −54; 2/3 at 3.01 Å, 2/3 at 4.18 Å and 2/3 at 6.25 Å, −39; 2/3 at 3.01 Å, none at 4.18 Å and 2/3 at 6.25 Å, −8.1; parallel, 0. With each relaxed and with the full k-points, the lowest of them no longer lies lower. The list leaves out the state without moments, which lies at +15.8. In the list, the states at −54, −39, −8.1 and 0 are metals. The atoms that count as magnetic here are 1/4 of the Nb.", "The list's differences are far larger than the final runs', so its states probably have other fillings of the orbitals, and those differences aren't couplings of the spins.", "Band gap (LAK): 0.42 eV, from the top of the valence bands at a point near k = (0, 0, 1.17) in the majority spin to the bottom of the conduction bands at the zone-boundary point k = (0, 0.5, 1) in the other. The least direct gap within one spin is 0.61 eV, at a point near k = (0.01, 0.17, 0.89). Here k is in the reciprocal axes of the conventional cell."]}, "run_times": {"this_calculation": ["VASP, LAK single point, 7 runs (13 atoms): from 2.6 min (3×3×3 k-mesh, spin-polarised, light settings) to 8.8 min (5×5×5 k-mesh, spin-polarised, light settings) on 4 vCPUs, summing to 42 min.", "VASP, LAK single point, 4 runs (spin-polarised): from 4.8 min (13 atoms, 108 k-points) to 31 min (26 atoms, 64 k-points, light settings) on 16 vCPUs, summing to 67 min.", "The learned potential PET-OMat, finite-difference Hessian to precondition DFT's relaxation, 2 runs (13 atoms): 11 to 12 s each on 4 vCPUs (Intel Xeon).", "VASP, LAK relaxation, 2 runs (13 atoms, spin-polarised): 13 min (5×5×5 k-mesh, 4 steps) and 23 min (4×4×4 k-mesh, 8 steps) on 16 vCPUs.", "VASP, LAK single point with band energies (13 atoms, 108 k-points, bands at 115 k-points, spin-polarised): 15 min on 16 vCPUs (Intel Xeon).", "Together these used 34 vCPU-hours."]}}